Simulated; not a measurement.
{"formula": "Cs2MgU3O12", "space_group": "R-3m", "property": "Bader charges", "method": {"name": "r²SCAN, with Bader's analysis of the density", "program": "our DFT code", "known_error": "In our tests on over 100 crystals, our DFT code's and VASP's mean charges of an element differed by 0.01 e in the median, and by about 0.3 e at most, in perchlorates, where our DFT code's match a calculation with all the electrons."}, "notes": ["A Bader charge is not an oxidation state: in a salt it's usually smaller, and in an alloy it also counts how the atoms share the space.", "Our own script averages the atoms' charges, and gives any maximum of the density on a bond between two like atoms of a non-metal or metalloid to those atoms.", "Electrons between the atoms, as in an electride, count as an atom's unless the density has a maximum there.", "The values leave out spin–orbit coupling.", "The remaining notes are on the crystal's structure and ground state.", "The ground state's two gaps alone don't show whether spin–orbit coupling has inverted the bands.", "Without a U, r²SCAN can turn an insulating oxide or halide with moments into a metal.", "r²SCAN can give a metal moments that are too large, or that the real one lacks, and can choose the wrong order."], "caution": "The crystal's structure or ground state is in some doubt; see the notes after the results.", "structure": {"cell": {"a": 7.998, "c": 17.582}, "sites": [["Cs", "6c", 0, 0, 0.3756], ["Mg", "3a", 0, 0, 0], ["U", "9d", 0.5, 0, 0.5], ["O", "18h", 0.1253, 0.8747, 0.9361], ["O", "18h", 0.1278, 0.8722, 0.1915]], "relaxed_in": "r²SCAN", "starting_structure": "a calculated one from the Alexandria database"}, "values": {"mean_charges_e": {"Cs": 0.92, "Mg": 1.78, "U": 3.03, "O": -1.06}, "mean_basin_volumes_Å3": {"Cs": 39.7, "Mg": 4.7, "U": 14.1, "O": 16.5}}, "ground_state": {"method": "r²SCAN", "program": "our DFT code", "energy_above_hull_meV_per_atom": 99, "magnetic_order": "ferromagnetic", "kind_of_order_is_decided_in_this_method": false}, "notes_on_the_results": {"notes": ["The remaining notes are on the crystal's structure and ground state.", "The magnetic order is undecided, since the lowest states are too close to rank with confidence.", "The ground state's Fermi level lies about 0.5 eV below a gap of about 1.8 eV, with 2 holes between them for every 18 atoms.", "The moments vanish in a run with spin–orbit coupling, so the magnetic order that is given may exist only without it."]}, "run_times": {"this_property": ["Our DFT code, r²SCAN single point with Bader charges (18 atoms, 7×7×7 k-mesh, spin-polarised): 2.0 min on 16 vCPUs (Intel Xeon)."]}}